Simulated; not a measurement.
{"formula": "WO3", "space_group": "P-42_1m", "property": "band gap", "method": {"name": "HSE06, without phonons or spin–orbit coupling, but for the values that name the coupling", "program": "dft", "known_error": "In our tests on 25 oxides of early transition metals to which it gave 2 to 4 eV, HSE06 missed the measured gap, mostly an edge of absorption, by 0.4 eV on average, and was usually too wide."}, "notes": ["The change that spin–orbit coupling makes to the gap is from HSE06 made self-consistent with it."], "values": {"band_gap_eV": 2.5, "gap_type": "direct", "valence_top_at": "Γ", "conduction_bottom_at": "Γ", "least_direct_gap_eV": 2.5, "band_gap_with_spin_orbit_eV": 2.43, "least_direct_gap_with_spin_orbit_eV": 2.43}, "measured": ["Measured on WO3 (monoclinic, P21/c): band gap 2.8 eV.", "Measured on WO3 (P21/c): band gap 2.8 eV (approximate).", "Measured on WO3 (P21/c): smallest direct gap 3.5 eV (direct optical gap, photoelectrochemical)."], "structure": {"cell": {"a": 7.563, "c": 3.901}, "sites": [["W", "4e", 0.2309, 0.7309, 0.0598], ["O", "4e", 0.2438, 0.7438, 0.5093], ["O", "8f", 0.0057, 0.2509, 0.005]], "relaxed_in": "r²SCAN", "starting_structure": "a calculated one from the Materials Project"}, "ground_state": {"method": "r²SCAN", "program": "dft", "energy_above_hull_meV_per_atom": 0, "band_gap_eV": 1.64, "band_gap_with_spin_orbit_eV": 1.56, "magnetic_order": "none"}, "notes_on_the_results": {"notes": ["The valence bands are as high at Z, to within 0.01 eV."]}, "run_times": {"this_property": ["HSE06 single point with band energies, 2 runs (16 atoms, bands at 1 k-point): 37 s (54 k-points) and 1.9 min (45 k-points) on 16 vCPUs (Intel Xeon).", "HSE06+SOC single point with band energies (16 atoms, 45 k-points, bands at 1 k-point): 85 s on 32 vCPUs (AMD EPYC).", "Together these used 86 vCPU-minutes."]}}